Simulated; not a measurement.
{"formula": "LaNpF6", "space_group": "Imm2", "property": "effective masses", "method": {"name": "r²SCAN without spin–orbit coupling or phonons, as the bare bands' conductivity masses, averaged over each edge's carriers at 300 K", "program": "The DFT code and BoltzTraP2 26.3.1"}, "notes": ["A carrier's mass is the harmonic mean over directions.", "The distance to the next band is the least at one k-point, among the states within 0.1 eV of the edge.", "A density-of-states mass is that of one band with both spins which would hold as many carriers.", "The moments are held in their order, which a real crystal may have lost at 300 K. Another order, even of nearly the same energy, can halve or double a heavy mass.", "Values are capped at 50 mₑ. A heavier mass is only rough, and the interpolation's noise can make it far too light.", "In reality an actinide's 5f bands are much changed by spin–orbit coupling and by correlation, which are left out, so the figures for any edge that is made of them are only a rough guide.", "Coordinates of k are in the reciprocal axes of the conventional cell.", "The remaining notes are on the crystal's structure and ground state.", "A partly filled 5f shell has several states in r²SCAN, and a calculation can end in one that is up to 0.1 eV per atom above the lowest, with another gap and another ranking of the magnetic orders. An order of the 5f electrons can distort a crystal far more here than it really does: in our tests it strained a cubic one by 3.5%.", "The ground state's moments on neptunium are the spins alone, without the orbital moments that spin–orbit coupling brings. The real moments on neptunium, and their order, may be quite different, or they may vanish.", "r²SCAN puts the filled 5f levels of neptunium too high and the empty ones too low, so the real gap may be much wider than r²SCAN's, as it was by 1.5 to 2 eV in our tests of three dioxides.", "With spin–orbit coupling a gap in r²SCAN is usually too narrow, so it needn't be nearer the real one than the gap without.", "r²SCAN can choose the wrong magnetic order, or give one to a crystal that really has none."], "caution": "Some of these results are doubtful; see the notes after them.", "values": {"electron_mass_mₑ": "over 50", "electron_masses_by_direction_mₑ": {"along a": "over 50", "along c": "over 50", "along b": "over 50"}, "electron_density_of_states_mass_mₑ": 31, "effective_density_of_conduction_states_at_300_K_per_cm3": 4.3e+21, "conduction_bottom_at": "near k = (0.49, 0, 0.01)", "distance_to_the_next_conduction_band_of_its_spin_eV": 0.0, "distance_to_the_conduction_bottom_of_the_other_spin_eV": 0.1, "hole_mass_mₑ": "over 50", "hole_masses_by_direction_mₑ": {"along a": "over 50", "along c": "over 50", "along b": "over 50"}, "hole_density_of_states_mass_mₑ": 42, "effective_density_of_valence_states_at_300_K_per_cm3": 6.8e+21, "valence_top_at": "zone-boundary point k = (0.5, 0, 0.5)", "distance_to_the_next_valence_band_of_its_spin_eV": 0.0, "distance_to_the_valence_top_of_the_other_spin_eV": "over 3"}, "structure": {"cell": {"a": 4.104, "b": 14.636, "c": 7.21}, "sites": [["La", "2a", 0, 0, 0], ["La", "2b", 0, 0.5, 0.002], ["Np", "4d", 0, 0.2457, 0.3424], ["F", "2a", 0, 0, 0.674], ["F", "2b", 0, 0.5, 0.6665], ["F", "4d", 0, 0.0825, 0.3473], ["F", "4d", 0, 0.1653, 0.0327], ["F", "4d", 0, 0.2248, 0.6754], ["F", "4d", 0, 0.3327, 0.971], ["F", "4d", 0, 0.4117, 0.3321]], "relaxed_in": "r²SCAN", "starting_structure": "a calculated one, made by putting other elements into a structure from the Materials Project or the Crystallography Open Database and relaxing it with the learned potential PET-OMat"}, "ground_state": {"method": "r²SCAN", "program": "dft", "energy_above_hull_meV_per_atom": 25, "magnetic_order": "ferromagnetic", "kind_of_order_is_decided_in_this_method": false}, "notes_on_the_results": {"notes": ["The conduction band comes within 0.02 eV of its bottom at the zone-boundary point k = (0.5, 0, 0.5) too.", "Electrons, whose edge lies at a point near k = (0.49, 0, 0.01): 75 mₑ along a, 500 along c and 1300 along b, with a harmonic mean of 190. Their band comes within 0.02 eV of that edge at the zone-boundary point k = (0.5, 0, 0.5), where the gap counts as direct. Their density-of-states mass, that of one band with both spins which would hold as many carriers as all their valleys do, is 30.8 mₑ. Two bands of one spin meet at the edge, to within 5 meV. The other spin's edge lies about 0.10 eV higher.", "The valence band comes within 0.02 eV of its top at the zone-boundary point k = (0.5, 0, 0.5) too.", "Holes, whose edge lies at the zone-boundary point k = (0.5, 0, 0.5): 240 mₑ along a, 250 along c and 1700 along b, with a harmonic mean of 340. Their band comes within 0.02 eV of that edge at the zone-boundary point k = (0.5, 0, 0.5), where the gap counts as direct. Their density-of-states mass, that of one band with both spins which would hold as many carriers as all their valleys do, is 41.7 mₑ. At the edge's own wavevector, the next band of its spin lies 0.01 eV lower. Among the states within 0.1 eV of the edge, that vertical distance falls to zero. The other spin's edge lies about 4.63 eV lower.", "The gap of these bands, 2.08 eV, is well under HSE06's, 4.12, so their edges may be other states than the real ones, or have other shapes.", "The remaining notes are on the crystal's structure and ground state.", "The crystal's relaxation began in space group Amm2 with 8 atoms in the primitive cell, and didn't keep that symmetry.", "The magnetic order is undecided, since an order that lay near or below parallel spins in rougher runs has no final run on this structure."], "on_the_method": {"known_error": "We have no test on magnets or on bands as narrow as its electrons' and holes', whose masses depend strongly on the functional, and whose real carriers often hop as small polarons."}}, "run_times": {"this_property": ["r²SCAN single point with band energies, 5 runs (16 atoms, 225 k-points, spin-polarised): from 3.9 min (bands at 40 k-points) to 7.0 min (bands at 126 k-points) on 16 vCPUs (Intel Xeon), summing to 27 min.", "BoltzTraP2, band interpolation and Boltzmann transport (16 atoms, 42 bands, 126 irreducible k-points): 19 s on 4 vCPUs (AMD EPYC).", "Together these used 7.3 vCPU-hours."]}}